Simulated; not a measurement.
{"formula": "La3Pd4", "space_group": "Cmcm", "property": "optical response and colour of a metal", "method": {"name": "r²SCAN", "program": "dft", "known_error": "In our tests on 21 metals, its reflectance near 633 nm missed the measured one by 4 percentage points in the median, but by 19 to 28 in copper, TiN and AuAl₂, and in an earlier test by 38 in VN."}, "notes": ["The spectrum is that of independent particles, without local fields or spin–orbit coupling. The free electrons' damping isn't calculated, but taken as 0.1 eV. The transitions between bands are smeared by 0.1 eV, and their lifetimes, which would smooth peaks and dips, are left out.", "A reflectance is a flat surface's at normal incidence, and the colour is that of its mirror reflection in daylight. They and ε are means over polarisations. The film is free-standing and has that mean ε, and the sunlight is AM1.5G. The sphere is far smaller than the wavelength, and a value for a range is a mean over photon energy. The dip is the lowest clear local minimum from 390 to 750 nm, and its place is only rough.", "r²SCAN misplaces the f levels of La, so the transitions from or to them are unreliable.", "The lowest plasmon is taken as the first energy at which ε₁ rises through zero with an ε₂ under 2, or under 5 if that zero is sharp. The strongest peak of energy loss can lie far higher. Over 8 eV ε₁ often grazes zero, so the plasmon can be many eV wide, and another zero could have counted. Its energy hasn't been tested against measurement."], "structure": {"cell": {"a": 4.091, "b": 10.714, "c": 15.197}, "sites": [["La", "4c", 0, 0.0689, 0.25], ["La", "8f", 0, 0.341, 0.0945], ["Pd", "4a", 0, 0, 0], ["Pd", "4c", 0, 0.7922, 0.25], ["Pd", "8f", 0, 0.377, 0.6043]], "relaxed_in": "r²SCAN", "starting_structure": "a calculated one from the Alexandria database"}, "values": {"unscreened_plasma_energy_of_free_electrons_eV": 2.81, "least_unscreened_plasma_energy_over_polarisations_eV": 2.46, "polarisation_of_plasmon_and_onset": "along a", "lowest_plasmon_eV": 10.35, "interband_onset_eV": null, "reflectance_percent": {"450 nm": 41, "550 nm": 43, "633 nm": 51, "650 nm": 51}, "permittivity_at_633_nm": {"ε1": -1.7, "ε2": 14}, "dip_in_reflectance": {"wavelength_nm": 430, "reflectance_percent": 40}, "interband_ε2": {"0.5 eV": 58, "0.75 eV": 39, "1 eV": 34, "1.25 eV": 25, "1.5 eV": 22, "2 eV": 13, "3 eV": 12, "5 eV": 8.6}, "plasmonic_quality_−ε1/ε2_at_633_nm": 0.12, "colour_CIELAB": {"L*": 72, "a*": 5, "b*": 4, "C*": 7}, "sunlight_absorbed_by_an_opaque_piece_percent": 46, "daylight_through_a_10_nm_film_percent": 36, "width_of_hyperbolic_range_eV": 0.0, "absorption_of_a_small_sphere_in_water_um2_per_um3": {"400 to 700 nm": 18, "700 to 1350 nm": 6.2}, "mean_interband_ε2_from_800_to_2500_nm": 33}, "ground_state": {"method": "r²SCAN", "program": "dft", "energy_above_hull_meV_per_atom": 22, "magnetic_order": "none"}, "notes_on_the_results": {"notes": ["The free electrons' plasma energy is 2.81 eV (3.1 along a, 2.5 along b and 2.9 along c). The plasmon is given for light polarised along a, where the crystal conducts best. That polarisation's ε₁ first rises through zero at 2.24 eV, but with an ε₂ of 11 that is too damped to count as a plasmon. The lowest zero that is sharp, or has little loss, is the plasmon at 10.35 eV.", "For light polarised along a, the ε₂ of the transitions between bands is already over 1 at 0.3 eV, the lowest energy that is looked at, so no onset is given. A clear window, in which it stays under 1 just above the plasmon, is looked for only where the plasmon lies under 5 eV.", "At 633 nm, depending on the polarisation, it reflects 52% along a, 52% along b and 48% along c, a contrast of 5 points by the unrounded values.", "The absorption of a small sphere of it in water has no strong, clear peak between 0.5 and 5 eV, but rises to 62 μm² per μm³ by 5 eV. The sphere's plasmon needs ε₁ near −3.5 and a small ε₂.", "From 0.59 eV to 1.46 eV, ε₁ is negative for one polarisation and positive for another, and that is the widest of several such stretches. But to count as hyperbolic it has to be larger in size than ε₂ in both, and no such range is 0.05 eV wide. Within that stretch it comes nearest at 0.72 eV, where ε is −15 + 49i along a, 11 + 38i along b and −12 + 36i along c.", "The remaining notes are on the crystal's structure and ground state.", "Another structure of this formula, one from the Materials Project in space group R-3, lies 13 meV per atom below the crystal."]}, "run_times": {"this_property": ["r²SCAN single point with independent-particle optics (14 atoms, 192 k-points, 312 bands, k·p interpolation between the k-points): 12 min on 4 vCPUs (Intel Xeon)."]}}